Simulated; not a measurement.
{"fragment": "Ir(acac)(CO)2", "formula": "IrC7H7O4", "covered_by": "acac*, 2 in the cell, or 1.2 a nm²", "abbreviations": {"acac": "acetylacetonate, C5H7O2"}, "face": "Ir(111)", "about": "Part of a network of reactions for the thermal atomic layer deposition of Ir on itself. The slab was cut from the crystal at rev-vdW-DF2's lattice (a = 3.859 Å), and is 11.1 Å thick, with its lowest 67% of atoms held. In rev-vdW-DF2's tests of this slab with Cl, CO and an adatom, a finer k-mesh than the energies' moved an energy of adsorption by up to 0.02 eV (1.0%), a wider cell (where the site was the same) by 0.05 eV (2.3%), and more held layers by 0.06 eV (2.9%), where the percentages are of those energies' mean size.", "method": "Plane-wave PAW DFT in our DFT code. rev-vdW-DF2 made the structures and vibrations, from starts that learned potentials proposed, and r²SCAN+rVV10, optB88-vdW and RPBE are single points on those structures. optB88-vdW is close kin to rev-vdW-DF2, so their agreement shows little. RPBE has no dispersion, so it binds large fragments too weakly, to the slab and to each other. A star marks what is adsorbed. Energies are electronic, with no zero-point energy unless they say so. PET-MAD ran with D3 dispersion. The slab is Ir150, with its lowest 100 atoms held, in a cell of 1.61 nm² by 30 Å, with a dipole correction. Its k-mesh is 2×2 shifted for structures and 3×3 shifted for energies, which are extrapolated from a Gaussian smearing of 0.2 eV. Each energy had a search for lower electronic states. rev-vdW-DF2's also tested for a magnet, and the other methods have spin only where it found one. In a bond or a structure the slab's atoms are marked (s) and the layer's (l), and z is from the slab's highest atom under the layer alone. Atoms count as bonded within 1.22 times the sum of their covalent radii plus 0.1 Å, and hollows of different stacking aren't told apart. Wavenumbers are with the slab held still, so by the reduced mass the stretch of a bond to one of its atoms is too low, by up to about half where that atom is much the lighter. The layer is held still too, so the stretch of a heavy atom's bond to one of its light atoms can be several times too low. The layer's copies are spectators, and whatever the equation names is added to them. Every structure has that same count, which stay whole on the slab but are arranged anew, and its energy is taken against the layer alone, as its own search arranged it, which needn't be the lowest way. What is added can squeeze the spectators into the rest of a small cell, which can cost more than on a wide face at this coverage. Only a metal atom that is added, bare or in a complex, may bond to spectators, and not if one of its ligands is their like. Any other bond to one counts as another species, and so as another step. Whether such a layer would form, or last at a process's temperature, isn't tested here.", "the_layer_alone_in_rev-vdW-DF2": {"copies_by_their_bonds": {"C to 1 Ir (×2); O to 1 Ir (×2)": 2}}, "known_errors": ["Against 9 binding energies of H, O and small molecules on Ru, Rh and Ir, derived from measurements, the mean absolute error was 0.33 eV (29% of the mean size) in rev-vdW-DF2, 0.49 (43%) in r²SCAN+rVV10, 0.33 (29%) in optB88-vdW and 0.29 (25%) in RPBE. In rev-vdW-DF2, all of them were too strong. RPBE's error is mostly that of NH₃ and two alkanes, which it binds too weakly or not at all. In rev-vdW-DF2, 7 differences between them of over 0.2 eV (0.61 on average) were 25% off, and 100% had the right sign. So rev-vdW-DF2 missed our pass mark (0.2 eV and 25%, with differences under 50% off and 85% right in sign). Trends between faces are barely tested. No measured case had a halogen, a precursor or a large ligand, or was on Mo or a compound.", "In all 26 whole reactions that were checked against tabulated enthalpies (of metal halides, carbonyls and RuO₄), all four methods put the way from the gaseous precursor to the film too far uphill, by a mean 1.6 to 1.9 eV a molecule (47% to 57% of the mean size). Their spread doesn't show this error, and how it's shared among the steps is unknown.", "That check is of clean faces. Among spectators only two values were checked, water's binding among O on Ru and CO's barrier to burning among O on Rh (with 0.44 of a layer, against the measured 0.5), and the mean absolute error was 0.18 eV (20% of the mean size) in rev-vdW-DF2, 0.33 (37%) in r²SCAN+rVV10, 0.18 (21%) in optB88-vdW and 0.27 (30%) in RPBE. These are too few for a pass.", "A lower arrangement may exist. A fragment that is no step's reactant has seldom had such a start.", "Of 161 random states and tops on covered faces, a search twice as long from another seed found one lower by over 0.1 eV for 29 (18%), by 1.12 eV at most, and only a higher one for 25. It found one for 1 of the 2 that had none.", "In 14 random cases with no spin in the narrower cells, VASP's r²SCAN+rVV10 gave the saddles' heights over their two ends within 0.008 eV of this program's on average (1.0% of their mean size), and 0.04 eV at worst."], "search": "The learned potential PET-MAD relaxed 56 starts, and then 48 changes to the lowest. The starts brought the free molecule down onto the layer or into a hole in it, or took its poses from the clean face, so a lower form may lie behind a barrier. Another learned potential relaxed the lowest again. DFT relaxed 4 of the proposed structures.", "reaction": "Ir(acac)(CO)2(g) → Ir(acac)(CO)2*", "its_energy_eV": {"covered": {"rev-vdW-DF2": -2.75, "r²SCAN+rVV10": -3.32, "optB88-vdW": -2.86, "RPBE": -0.33, "range": "2.99 eV, 129% of their mean size (0.57 eV without RPBE)", "signs": "agree"}, "clean": {"rev-vdW-DF2": -2.99, "r²SCAN+rVV10": -3.57, "optB88-vdW": -3.0, "RPBE": -0.96}}, "rise_from_the_clean_face_eV": {"rev-vdW-DF2": 0.24, "r²SCAN+rVV10": 0.24, "optB88-vdW": 0.14, "RPBE": 0.63, "range": "0.49 eV, 157% of their mean size (0.10 eV without RPBE)", "signs": "agree"}, "entrance": "PET-MAD pressed the molecule through the layer onto the slab and lifted it off in several ways, and DFT relaxed only the highest point of the lowest one or two, with the height of its centre held and springs that keep its bonds from stretching far, which can raise it. A point whose layer then moved by over 0.8 Å is passed over, so the easiest way in may be lower. It lay 4.1 Å from the slab, and at -0.38 eV against the free molecule in rev-vdW-DF2. So no clear barrier over the gas was seen, but the potential may hide one further in. The layer moved by up to 0.7 Å in that relaxation, so a point further in may lie higher.", "in_rev-vdW-DF2": {"bonded": "Ir to 3 Ir; C to 1 Ir (×2)", "bonded_on_the_clean_face": "Ir to 3 Ir; C to 1 Ir (×2)", "bonds_to_the_slab_Å": {"Ir1–Ir(s)": [2.58, 2.73, 2.73], "C16–Ir(s)": [1.95], "C18–Ir(s)": [1.95]}, "own_bonds_Å": {"C2–C6": 1.5, "Ir1–O7": 2.05, "C6–O7": 1.29, "C6–C8": 1.4, "C8–C10": 1.4, "C10–C11": 1.5, "Ir1–O15": 2.05, "C10–O15": 1.29, "Ir1–C16": 2.06, "C16–O17": 1.19, "Ir1–C18": 2.06, "C18–O19": 1.19}, "bader_charge_e": -0.28, "bader_charges_e": {"Ir1": 0.75, "C2": 0.01, "C6": 0.71, "O7": -1.06, "C8": -0.03, "C10": 0.72, "C11": 0.01, "O15": -1.06, "C16": 0.81, "O17": -1.1, "C18": 0.81, "O19": -1.1}, "work_function_eV": {"the_layer_alone": 4.45, "with_it": 4.26}, "wavenumbers_cm-1": "38 52 70 78 84 90 91 107 116 135 154 160 178 221 228 237 258 274 411 419 433 445 458 495 501 516 543 598 632 673 786 926 936 994 1008 1011 1015 1177 1258 1334 1337 1346 1397 1407 1417 1424 1498 1514 1769 1782 2894 2910 2981 2996 3042 3051 3113", "to_the_nearest_spectators_Å": ["O17–H(l) 2.42", "C18–O(l) 2.92"], "structure_Å": "Ir1 0.00 0.00 2.14; C2 2.52 -3.16 3.64; H3 3.03 -2.68 4.49; H4 2.33 -4.22 3.86; H5 3.19 -3.08 2.76; C6 1.25 -2.42 3.34; O7 1.44 -1.18 3.00; C8 0.01 -3.06 3.45; H9 0.02 -4.12 3.70; C10 -1.23 -2.42 3.37; C11 -2.49 -3.17 3.68; H12 -2.99 -3.42 2.73; H13 -2.30 -4.10 4.23; H14 -3.18 -2.52 4.24; O15 -1.42 -1.19 3.02; C16 1.51 1.39 2.08; O17 2.05 1.92 3.00; C18 -1.54 1.36 2.08; O19 -2.10 1.86 3.00; Ir(s) 0.00 -1.22 -0.13; Ir(s) -1.43 1.20 0.14; Ir(s) 1.42 1.19 0.14; H(l) 4.33 2.06 3.80; O(l) -0.12 3.91 2.06"}, "run_times": ["a search for a fragment's layers with the learned potential PET-MAD (276 atoms): 7,503 s on 16 vCPUs (AMD EPYC).", "anneals by molecular dynamics, and relaxations with a learned potential, and not DFT (178 atoms): 108 s on one shared H100.", "relaxations with a learned potential, and not DFT, 2 runs (178 to 197 atoms): 2 s each on one shared H100.", "rev-vdW-DF2 relaxation of a slab in our DFT code, 8 runs (178 to 197 atoms): 432 to 2,608 s each on 16 vCPUs (AMD EPYC, Intel Xeon).", "a run of our DFT code that needed more memory, 5 runs (178 to 197 atoms): 218 to 714 s each on 16 vCPUs (AMD EPYC, Intel Xeon).", "rev-vdW-DF2 single point on a slab in our DFT code, with a search for lower electronic states, 3 runs (178 to 197 atoms): 886 to 2,367 s each on 32 vCPUs (AMD EPYC, Intel Xeon).", "a search for a fragment's poses with the learned potential PET-MAD (169 atoms): 3,458 s on 16 vCPUs (AMD EPYC).", "a search for a fragment's poses among spectators with the learned potential PET-MAD (197 atoms): 3,902 s on 16 vCPUs (Intel Xeon).", "r²SCAN+rVV10 single point on a slab in our DFT code, with a search for lower electronic states, 4 runs (178 to 197 atoms): 1,526 to 3,060 s each on 16 vCPUs (Intel Xeon).", "optB88-vdW single point on a slab in our DFT code, with a search for lower electronic states, 4 runs (178 to 197 atoms): 288 to 525 s each on 16 vCPUs (AMD EPYC, Intel Xeon).", "RPBE single point on a slab in our DFT code, with a search for lower electronic states, 4 runs (178 to 197 atoms): 330 to 831 s each on 16 vCPUs (AMD EPYC, Intel Xeon).", "rev-vdW-DF2 single point on a slab in our DFT code, with a search for lower electronic states, 2 runs (178 atoms): 283 to 392 s each on 16 vCPUs (AMD EPYC, Intel Xeon).", "rev-vdW-DF2 force constants of an adsorbate by finite differences in our DFT code, 4 runs (197 atoms): 2,059 to 3,011 s each on 16 vCPUs (AMD EPYC, Intel Xeon).", "rev-vdW-DF2 relaxation with a molecule's height held in our DFT code, with the learned potential PET-MAD choosing the steps, 2 runs (197 atoms): 1,111 to 1,752 s each on 16 vCPUs (AMD EPYC).", "a run of our DFT code that needed more memory, 2 runs (178 to 197 atoms): 1,175 to 1,445 s each on 32 vCPUs (AMD EPYC, Intel Xeon).", "rev-vdW-DF2 single point on a slab in our DFT code, with a search for lower electronic states, 2 runs (178 to 197 atoms): 843 to 1,585 s each on 60 vCPUs (AMD EPYC)."]}